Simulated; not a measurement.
{"formula": "FeSi", "space_group": "P2_13", "property": "surface energy and work function", "of": {"face": "(1 1 1)", "terminations": ["Si, with 3 Fe at 0.83 Å beneath it as cut", "Fe, with 3 Si at 0.67 Å beneath it as cut"]}, "method": {"name": "r²SCAN on a slab", "program": "dft", "known_error": "In our r²SCAN tests on four faces of Fe and Ni, work functions were 0.25 to 1.0 eV too low, and Fe's mean surface energy matched measurement; other magnets' are untested."}, "notes": ["The slab was started in the crystal's magnetic order, and no other was tried at the face.", "The surface stress is rough: in our test on one face of a metal, it went from 0.8 to 1.9 N/m with the mesh and the thickness.", "The moments are sizes, for each element's outermost atoms, however deep those lie. Each is within a sphere whose radius is about 0.4 of its atom's shortest bond, so a change in that bond at the face changes the value by that alone.", "The cut breaks 35.3 Fe–Si (2.32 to 2.49 Å), 17.6 Fe–Fe (2.64 to 2.80 Å) and 2.9 Si–Si (2.66 Å) bonds per nm², for the two new faces together.", "The slab's two sides differ, so its energy and stress are their means, and any pair of numbers is in the order of the terminations.", "The slab is bare and stoichiometric. A learned potential (PET-OMat) chose its cut and starting positions, from which r²SCAN relaxed it, with its middle held. A reconstruction may have been missed, and no other thickness was tried.", "The remaining notes are on the crystal's structure and ground state.", "r²SCAN can give a metal moments that are too large, or that the real one lacks, and can choose the wrong order."], "caution": "The crystal's structure or ground state is in some doubt; see the notes after the results.", "values": {"mean_surface_energy_J_per_m2": 2.25, "work_function_eV": [4.85, 4.31], "mean_tensile_surface_stress_averaged_over_directions_N_per_m": 1.1, "outer_atoms_move_out_from_slab_middle_A": [{"Si": -0.02}, {"Fe": -0.14}], "moment_within_spheres_of_topmost_atoms_μB": [{"Fe": 2.21}, {"Fe": 2.18}], "their_moment_within_spheres_in_the_crystal_μB": [{"Fe": {"least": 1.16, "greatest": 1.5}}, {"Fe": 1.5}]}, "structure": {"cell": {"a": 4.445}, "sites": [["Fe", "4a", 0.1109, 0.1109, 0.1109], ["Si", "4a", 0.4052, 0.4052, 0.4052]], "relaxed_in": "r²SCAN", "starting_structure": "a calculated one from the Materials Project", "slab": {"atoms": 64, "thickness_A": 10.3, "surface_cell": {"a": 6.25, "b": 10.9, "gamma": 90.9}}}, "ground_state": {"method": "r²SCAN", "program": "dft", "energy_above_hull_meV_per_atom": 0, "magnetic_order": "antiferromagnetic", "kind_of_order_is_decided_in_this_method": false}, "notes_on_the_results": {"notes": ["Another cut of this face gives 2.28 J/m², as the mean of its two sides.", "The remaining notes are on the crystal's structure and ground state.", "The magnetic order is undecided, since the lowest states are too close to rank with confidence.", "In its magnetic order, a distortion strains the crystal by up to 1.5% and shifts atoms by up to 0.05 Å, which is averaged out in the structure that is given."]}, "run_times": {"this_property": ["The learned potential PET-OMat, first guess at the structure, which DFT may not use (16 atoms): 8 s on 4 vCPUs (AMD EPYC).", "The learned potential PET-OMat, screening and relaxations of candidate slabs, 3 runs (at most 96 atoms): from 37 s (1 face) to 1.7 min (7 faces) on 16 vCPUs, summing to 3.2 min.", "r²SCAN relaxation in a fixed cell, 4 runs (spin-polarised, cell with vacuum): from 30 min (32 atoms, 81 k-points, 5 steps) to 82 min (64 atoms, 30 k-points, 10 steps) on 16 vCPUs, summing to 4.1 h.", "r²SCAN single point, 6 runs (spin-polarised): from 1.8 min (16 atoms, 1,352 k-points) to 64 min (64 atoms, 45 k-points, cell with vacuum) on 16 vCPUs, summing to 2.4 h.", "r²SCAN single point (64 atoms, 63 k-points, spin-polarised, cell with vacuum): 20 min on 32 vCPUs (AMD EPYC).", "r²SCAN relaxation in a fixed cell, with its SCF unconverged, 2 runs (64 atoms, 30 k-points, spin-polarised, cell with vacuum): 1.8 h (4 steps) and 5.4 h (5 steps) on 16 vCPUs (AMD EPYC).", "r²SCAN relaxation in a fixed cell, out of memory (64 atoms, 30 k-points, spin-polarised, cell with vacuum): 5 s on 32 vCPUs (AMD EPYC).", "Together these used 230 vCPU-hours.", "These runs were for 5 cuts of its faces together."]}}